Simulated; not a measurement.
{"formula": "NaAu2Ga4", "space_group": "Pnma", "property": "electric field gradients and quadrupole couplings", "method": {"name": "r²SCAN", "program": "dft", "known_error": "These runs use's own PAW data, which differ from the ground state's."}, "notes": ["The gradients are for atoms at rest. Vzz is the tensor's principal value of largest size. A coupling is the size of eQVzz/h, for the isotope's tabulated quadrupole moment Q (Stone, IAEA, INDC(NDS)-0833, 2021). A site's number counts its element's sites in the structure's order.", "Spin–orbit coupling is left out, which can move the gradients at and beside Au. In our tests it moved some heavy elements' by next to nothing, and Bi's in Bi₂Se₃ by over half."], "caution": "Some of these results are doubtful; see the notes after them.", "values": {"sites": {"Na": {"Vzz_1e21_V_per_m2": 0.37, "asymmetry": 0.32, "isotope": "23Na", "quadrupole_coupling_size_MHz": 0.926, "highest_NQR_line_MHz": 0.471}, "Au1": {"Vzz_1e21_V_per_m2": 15.2, "asymmetry": 0.09, "Vzz_axis": "at 42° to its shortest bond (to Ga)", "isotope": "197Au", "quadrupole_coupling_size_MHz": 201, "highest_NQR_line_MHz": 101}, "Au2": {"Vzz_1e21_V_per_m2": 20.7, "asymmetry": 0.1, "Vzz_axis": "at 84° to its shortest bond (to Ga)", "isotope": "197Au", "quadrupole_coupling_size_MHz": 273, "highest_NQR_line_MHz": 137}, "Ga1": {"Vzz_1e21_V_per_m2": -3.32, "asymmetry": 0.48, "isotope": "69Ga", "quadrupole_coupling_size_MHz": 13.7, "highest_NQR_line_MHz": 7.13}, "Ga2": {"Vzz_1e21_V_per_m2": 9.46, "asymmetry": 0.34, "isotope": "69Ga", "quadrupole_coupling_size_MHz": 39.1, "highest_NQR_line_MHz": 19.9}, "Ga3": {"Vzz_1e21_V_per_m2": -3.26, "asymmetry": 0.83, "isotope": "69Ga", "quadrupole_coupling_size_MHz": 13.5, "highest_NQR_line_MHz": 7.49}, "Ga4": {"Vzz_1e21_V_per_m2": -2.27, "asymmetry": 0.45, "isotope": "69Ga", "quadrupole_coupling_size_MHz": 9.38, "highest_NQR_line_MHz": 4.85}}}, "structure": {"cell": {"a": 16.685, "b": 4.319, "c": 7.41}, "sites": [["Na", "4c", 0.1245, 0.25, 0.2499], ["Au", "4c", 0.0248, 0.25, 0.7408], ["Au", "4c", 0.2803, 0.25, 1.0079], ["Ga", "4c", 0.1854, 0.25, 0.7021], ["Ga", "4c", 0.3025, 0.25, 0.4326], ["Ga", "4c", 0.437, 0.25, 0.0539], ["Ga", "4c", 0.4523, 0.25, 0.4449]], "relaxed_in": "r²SCAN", "starting_structure": "a measured one from the Crystallography Open Database"}, "ground_state": {"method": "r²SCAN", "program": "dft", "energy_above_hull_meV_per_atom": 0, "magnetic_order": "none"}, "notes_on_the_results": {"notes": ["By Löwdin's projections in the DFT code, Au1's d orbitals hold 9.55 electrons, and dxy + dx²−y² − (dxz + dyz)/2 − dz² is −0.05, with z along the axis of Vzz; Au2's d orbitals hold 9.59 electrons, and dxy + dx²−y² − (dxz + dyz)/2 − dz² is −0.11, with z along the axis of Vzz. These counts move charge from anions to cations, so they compare only between sites with like neighbours, and to about 0.03 electron. A positive imbalance makes Vzz more positive, but uneven p orbitals, which aren't counted, often outweigh it.", "The gradient at Au1 and Au2 is less sure than the known error says. Those of linear gold(I) were 11 to 38% too small, and those of square-planar gold(III) up to 1.9 mm/s off, most of all where the measured one is near zero.", "At Na, Ga1, Ga2, Ga3 and Ga4, a coarser mesh of k-points may change the gradient by up to a quarter, or by 0.04 × 10²¹ V/m² where it is small.", "Where the asymmetry is near 1, Vzz's sign and axis say little."]}, "run_times": {"this_property": ["r²SCAN single point with electric field gradients (28 atoms, 216 k-points): 3.0 min on 4 vCPUs (Intel Xeon).", "r²SCAN single point with electric field gradients on a coarser k-mesh as a check (28 atoms, 96 k-points): 80 s on 4 vCPUs (Intel Xeon).", "r²SCAN single point (28 atoms, 160 k-points): 47 s on 16 vCPUs (AMD EPYC).", "Together these used 30 vCPU-minutes."]}}